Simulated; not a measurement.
{"formula": "NaBa4Sb3O12", "space_group": "Im-3m", "property": "the electronic and static permittivities, Born charges and optical vibrations at Γ", "method": {"name": "the dielectric response, starting from the crystal as relaxed in BLYP", "program": "our DFT code", "run_in": "BLYP", "as_run": ["Our DFT code calculated the response to a field and the vibrations at Γ by perturbation theory in BLYP, for the relaxed crystal."], "by_quantity": ["birefringence: BLYP, of the electrons alone, at long wavelengths; in size", "refractive index: BLYP, of the electrons alone, at long wavelengths"], "in_general": "Perturbation theory gives the electronic permittivity and, except in most magnets, the Born charges. Where it can't take the ground state's functional, another stands in. Harmonic vibrations give the ions' part. Against measurements, r²SCAN's electronic permittivity was typically 5% off (HSE06's 2%), at worst 31% high or 66% low, and the top frequency 3%. Across 120 crystals, r²SCAN's static permittivity was typically 4% off below 20, and 21% above. Our DFT code gives the electrons' response and force constants. A repeat uses VASP. Our own scripts take slopes where runs give only forces or Berry phases, impose symmetry and sum rules, find the modes, and apply Gonze and Lee's formulas.", "caveats": ["In our tests r²SCAN's ε∞ was 7% above measurement in GaAs, but 29% in Cu₂O, whose band edge has d states."]}, "notes": ["Our DFT code calculated the response to a field and the vibrations at Γ by perturbation theory in BLYP, for the relaxed crystal."], "caution": "Some of these results are doubtful; see the notes after them.", "structure": {"cell": {"a": 8.506}, "sites": [["Na", "2a", 0, 0, 0], ["Ba", "8c", 0.25, 0.25, 0.25], ["Sb", "6b", 0, 0.5, 0.5], ["O", "12d", 0.25, 0, 0.5], ["O", "12e", 0.2734, 0, 0]], "relaxed_in": "BLYP", "starting_structure": "a measured one from the Crystallography Open Database"}, "values": {"electronic_permittivity": 4.41, "static_permittivity": 44.9, "refractive_index": 2.1, "birefringence": 0, "lowest_optical_vibration_at_Γ_in_cm⁻¹": 43, "highest_vibration_at_Γ_without_the_longitudinal_shift_in_cm⁻¹": 671, "highest_vibration_at_Γ_with_the_longitudinal_shift_in_cm⁻¹": 694}, "notes_on_the_results": {"notes": ["Electronic permittivity ε∞, with the ions held: 4.41. Well below the gap and above the vibrations, the mean gives a refractive index of 2.100. In BLYP, whose gaps are usually too narrow, the least direct gap is only 1.40 eV, so the index and the figures that follow from it may be too large. In our tests r²SCAN's ε∞ was 7% above measurement in GaAs, but 29% in Cu₂O, whose band edge has d states.", "Born charges in e, as means over directions: Na +1.29, Ba +2.73 (principal values +2.22, +2.99 and +2.99), Sb +4.89 (principal values +3.07, +5.79 and +5.79), O1 −2.46 (principal values −4.13, −1.63 and −1.63), O2 −2.02.", "Static permittivity, with the ions free and the cell held: 44.9. Of the 40.5 that the ions add to the mean, 11.9 comes from the vibration at 75 cm⁻¹ (kinetic energy 79% Ba and 13% O), 11.3 from that at 106 cm⁻¹ (63% Ba, 23% O and 12% Sb) and 7.48 from that at 138 cm⁻¹ (80% Sb and 14% O). The polar vibrations' mean frequency, weighted by what each adds and taken over inverse squares, is 103 cm⁻¹.", "Optical vibrations at Γ, without the longitudinal shift, run from 43 to 671 cm⁻¹, and number 57. The lowest one's kinetic energy is 100% O, and the highest one's 84% O and 16% Sb. With the field that a long polar wave brings, the highest frequency in any direction is 694 cm⁻¹."], "on_the_method": {"caveats": ["In BLYP, whose gaps are usually too narrow, the least direct gap is only 1.40 eV, so the index and the figures that follow from it may be too large."]}}, "run_times": {"this_calculation": ["Our DFT code, BLYP DFPT Γ-point phonons, permittivity and Born charges with their ground state (20 atoms, 5×5×5 k-mesh, 6×6×6 k-mesh for the field's response in a reduced basis): 4.0 min on 16 vCPUs (AMD EPYC)."]}}